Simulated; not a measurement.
{"formula": "Cu2CdGeTe4", "space_group": "I-42m", "property": "point defect", "of": {"defect": "Ni on Cu's site"}, "method": {"name": "r²SCAN+rVV10 supercell at one k-point, searched from several starting structures in PBEsol, corrected for its size, and set against HSE06's band edges", "program": "VASP 6.6.1, with our DFT code for the band edges and the permittivity, and pydefect 0.10.1 for the correction", "known_error": "Twenty-nine levels of Ti to Cu, nearly all in tetrahedral semiconductors, were 0.2 eV from measured ones on average, but both in gaps of over 3.5 eV were 0.8 too high; formation energies were 0.5 eV off for Schottky and Frenkel pairs, nearly all in halides, and a like calculation of neutral oxygen vacancies was 0.8 eV off."}, "notes": ["Where Ni has a partly filled d or f shell, its levels are less sure, since r²SCAN misplaces such a shell.", "Only the nearest neighbours are listed, so longer bonds may be left out.", "The remaining notes are on the crystal's structure and ground state.", "r²SCAN+rVV10 puts Cu's and Ag's filled d levels too high, so such a compound's gap is typically 0.6 to 1.1 eV too narrow, and can close.", "With spin–orbit coupling a gap in r²SCAN+rVV10 is usually too narrow, so it needn't be nearer the real one than the gap without."], "caution": "Some of these results are doubtful; see the notes after them.", "values": {"host_band_gap_eV": 0.68, "stable_charges": [0], "further_charges_may_be_stable": true, "transition_levels": [], "formation_energy_with_fermi_level_at_valence_band_top_eV": {"0": 0.78, "-1": 1.52}, "formation_energy_with_fermi_level_in_mid_gap_eV": 0.78, "growth_for_these_energies": {"favours_the_defect": "most", "chemical_potentials_from_elements_at_0_K_eV": {"Ni": -0.53, "Cu": -0.17}, "in_equilibrium_with": ["the phases into which the crystal would decompose, in its place", "solid CdTe from the Materials Project", "solid GeTe from Alexandria", "solid NiGe from the Materials Project", "solid NiTe₂ from the Materials Project"]}, "unpaired_electrons": {"0": 1}}, "structure": {"cell": {"a": 6.151, "c": 11.914}, "sites": [["Cu", "4d", 0, 0.5, 0.25], ["Cd", "2a", 0, 0, 0], ["Ge", "2b", 0, 0, 0.5], ["Te", "8i", 0.2359, 0.2359, 0.3623]], "relaxed_in": "r²SCAN+rVV10", "starting_structure": "a calculated one from the Materials Project"}, "ground_state": {"method": "r²SCAN+rVV10", "program": "our DFT code", "energy_above_hull_meV_per_atom": 13, "magnetic_order": "none"}, "notes_on_the_results": {"notes": ["Charges from +3 to −1 were calculated, in a supercell of 48 atoms whose images lie 11.4 Å apart. There, at one mean-value k-point, away from Γ, VASP relaxed 22 defect structures with PBEsol, and then, with r²SCAN+rVV10, the best at each charge that the defect held. A relaxation stops, often at its first step in the second functional, once it is predicted to gain under 4 meV more in the first or 8 meV in the second, and that gain is counted. One that runs out of steps may have up to 50 meV left. The size correction (after Kumagai and Oba) uses a static permittivity of 13.0 to 13.9 by axis, from our DFT code's perturbation theory with r²SCAN. That functional gives this crystal a direct gap of only 0.22 eV, so the permittivity is a rough one, from a coarse k-mesh that avoids the points of high symmetry.", "Aligned by the mean electrostatic potential, HSE06's valence-band top lies 0.39 eV below r²SCAN+rVV10's, and its conduction-band bottom 0.13 eV above r²SCAN+rVV10's, whose gap is 0.16 eV with the supercell's settings. Spin–orbit coupling is left out, and may narrow that gap by up to a few tenths of an eV. Unless it is said below, a deep level stays put while those edges move, so its depth changes by that edge's shift.", "No negative state was found to be stable in the gap (though the crossing (0/−1) lies only 0.06 eV inside the conduction band).", "At a charge of +1, with two unpaired electrons and 57% of the atoms' spin on one Ni, it has 4 Te at 2.52 Å, where Cu had 4 Te at 2.56 Å. At a charge of 0, with one unpaired electron and 71% of the atoms' spin on one Ni, it has 4 Te at 2.49 Å, where Cu had 4 Te at 2.56 Å.", "These energies put the crystal 13 meV per atom above its competing phases of other formulas, which is within the functional's error, so it is taken as level with them, which narrows the chemical potentials' range or fixes them.", "At a charge of +1 the defect can capture an electron from the conduction-band bottom, which frees 0.40 eV. Its luminescence isn't settled, since its level (+1/0) turns on whether one of its orbitals moves with a band edge, which is in doubt, so these numbers are only for information. The atoms then move, by 2.0 amu^½ Å in mass-weighted distance, and give 0.06 eV to phonons, so the emission peaks at 0.34 eV. They relax too little within the cell for the phonons' energy to be told from noise, but by a classical estimate the band is 0.13 eV wide at half its height at 300 K. As it came, that energy is 16 meV, for a Huang–Rhys factor of 3.8, which is only for information. The two states' parabolas cross 0.49 eV up, which is the classical barrier to capture without light. Any error in HSE06's gap passes into these energies.", "The energy at a charge of +1 turns on whether one of its orbitals shifts with a band edge from r²SCAN to HSE06, so neither that nor its levels are settled. Whether a charge more positive than 0 is stable isn't known, since that turns on an energy that this method can't give.", "These numbers aren't settled, and are only for information. With the Fermi level at the valence-band top, the formation energy came out at 2.38 eV at a charge of +3, 1.36 eV at +2 and 0.49 eV at +1. Counted from the valence-band top, the runs put the level (+1/0) at 0.29 eV."]}, "run_times": {"this_property": ["Our DFT code, r²SCAN single point, 2 runs (8 atoms): 18 s (75 k-points) and 19 s (200 k-points) on 4 vCPUs (Intel Xeon).", "Our DFT code, r²SCAN single point with band energies, 5 runs (8 atoms): from 10 s (5×5×5 k-mesh, bands at 7 k-points) to 24 s (75 k-points, bands at 4 k-points) on 4 vCPUs, summing to 88 s.", "Our DFT code, HSE06 single point with band energies, 2 runs (8 atoms, 75 k-points): 49 s (bands at 3 k-points) and 61 s (bands at 1 k-point) on 16 vCPUs.", "Our DFT code, HSE06 single point (8 atoms, 75 k-points): 29 s on 16 vCPUs (AMD EPYC).", "Our DFT code, r²SCAN DFPT permittivity and Born charges with their ground state (8 atoms, 32 k-points): 5.6 min on 4 vCPUs (AMD EPYC 9R45).", "Our DFT code, r²SCAN DFPT Γ-point phonons with their ground state (8 atoms, 32 k-points): 66 min on 4 vCPUs (AMD EPYC 7R43).", "pydefect, finite-size charge corrections, 25 runs: 2 to 3 s each on 4 vCPUs, summing to 61 s.", "Its runs, timed or not, include those on the perfect crystal, and any on an element, but not those behind its hull of competing phases."]}}